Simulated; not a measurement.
{"formula": "RbLaMnWO6", "space_group": "P2_1", "property": "magnetic ordering temperature, exchange couplings and magnons", "method": {"name": "r²SCAN+U (U = 1.7 eV on Mn and 3 eV on W) fit to collinear orders' energies, with a classical Monte Carlo", "program": "The DFT code and UppASD 6.0.2", "known_error": "On oxides and fluorides with a U it was mostly too low, and came within a quarter of the measured ordering temperature for 7 of 9 in our first test but only 1 of 11 in a second, where it gave 0.1 to 2 times the measured one, and it was far too high for a ferromagnetic iodide."}, "notes": ["These values belong to the calculated collinear order, which may well not be the real one, and another order would have others.", "The couplings are from the energies of collinear orders, with the relaxed crystal held. 21 runs were made, in cells of up to 40 atoms. The k-meshes have 16 to 36 points.", "The model leaves out anisotropy, which can hold a collinear order against a small gain.", "The Curie–Weiss temperature is much rougher than an ordering temperature, and can have the wrong sign where couplings compete.", "A coupling's neighbours are the number of such pairs that an atom of its first site has, on average.", "With the same couplings, quantum spins S would have mean-field and Curie–Weiss temperatures (S + 1)/S times as large as these classical ones.", "With a U the couplings and magnons may still be too strong. Classical spins order too low, which can hide that in the temperature.", "The values leave out spin–orbit coupling.", "The remaining notes are on the crystal's structure and ground state.", "In our tests on oxides of divalent Mn or Ni, the gap in r²SCAN with a U was mostly too narrow, by up to 1.8 eV.", "r²SCAN+U can choose the wrong magnetic order, or give one to a crystal that really has none."], "caution": "Some of these results are doubtful; see the notes after them.", "structure": {"cell": {"a": 5.712, "b": 5.689, "c": 8.211, "beta": 90.41}, "sites": [["Rb", "2a", 0.2427, 0, -0.0004], ["La", "2a", 0.2416, 0.0173, 0.4988], ["Mn", "2a", 0.2564, 0.5055, 0.7546], ["W", "2a", 0.2445, 0.5031, 0.2526], ["O", "2a", -0.0054, 0.2308, 0.7428], ["O", "2a", 0.0268, 0.2515, 0.2555], ["O", "2a", 0.1869, 0.4928, 0.497], ["O", "2a", 0.2784, 0.5024, 0.03], ["O", "2a", 0.4762, 0.7448, 0.3039], ["O", "2a", 0.5064, 0.7761, 0.6959]], "relaxed_in": "r²SCAN+U (U = 1.7 eV on Mn and 3 eV on W)", "starting_structure": "a calculated one from the Materials Project"}, "values": {"neel_temperature_K": null, "mean_field_temperature_K": null, "curie_weiss_temperature_K": -24, "model_keeps_the_order": false, "magnon_bandwidth_meV": null, "mean_spins_with_what_they_induce_μB": {"Mn": 5.0}, "chief_couplings": [{"pair": "Mn–Mn", "distance_Å": 5.65, "neighbours": 2, "spins": "parallel", "J_meV": -0.24}, {"pair": "Mn–Mn", "distance_Å": 5.69, "neighbours": 2, "spins": "parallel", "J_meV": -0.6}, {"pair": "Mn–Mn", "distance_Å": 5.71, "neighbours": 2, "spins": "opposed", "J_meV": -0.44}, {"pair": "Mn–Mn", "distance_Å": 5.75, "neighbours": 2, "spins": "opposed", "J_meV": -0.4}, {"pair": "Mn–Mn", "distance_Å": 5.79, "neighbours": 2, "spins": "opposed", "J_meV": -0.2}, {"pair": "Mn–Mn", "distance_Å": 5.83, "neighbours": 2, "spins": "parallel", "J_meV": -0.35}, {"pair": "Mn–Mn", "distance_Å": 8.06, "neighbours": 2, "spins": "opposed", "J_meV": -0.55}, {"pair": "Mn–Mn", "distance_Å": 8.21, "neighbours": 2, "spins": "opposed", "J_meV": -0.38}]}, "ground_state": {"method": "r²SCAN+U", "program": "dft", "energy_above_hull_meV_per_atom": 0, "magnetic_order": "antiferromagnetic"}, "notes_on_the_results": {"notes": ["They are fitted to E = −Σ J e·e over pairs of unit vectors, so a positive J favours parallel spins. There are 8 couplings, out to 8.2 Å, which take in those of longer bonds. The fit has no separate term for one bond within that reach, at 8.06 Å, so its coupling is either missing or taken in by others. The fit misses the energies by 0.01 meV per spin, where those energies span 4.2 meV per spin. One of the orders lies 0.31 meV per spin below the calculated order.", "All of one atom's couplings add up to: Mn +1.55 meV. In such a sum each counts as positive where it favours this order. In the model, parallel spins lie 3.9 meV per spin above this order, with the structure held.", "Cooled in UppASD, the model ends in a spiral or canted state, 0.41 meV per spin below this order. That gain is 34.7% of the cooled state's energy. In that state the Mn–Mn pairs at 5.69 Å that are parallel in this order have a mean cosine of −0.71, and the Mn–Mn pairs at 5.75 Å that are opposed in this order have a mean cosine of −0.01.", "In a classical Monte Carlo (UppASD) the cooled state orders at 4.9 K, against 9.0 K in mean field. Since that state isn't the collinear order that was calculated, neither of its temperatures is given as a value.", "The remaining notes are on the crystal's structure and ground state.", "In rougher runs, whose k-points may differ, another magnetic order lies only 1.5 meV per Mn above the one that is given, and has a gap in r²SCAN+U that is about 0.3 eV narrower."]}, "run_times": {"this_property": ["r²SCAN+U single point, 20 runs (spin-polarised): from 12 s (40 atoms, 18 k-points) to 45 s (40 atoms, 16 k-points) on 16 vCPUs, summing to 11 min.", "r²SCAN+U single point (20 atoms, 36 k-points, spin-polarised): 45 s on 4 vCPUs (Intel Xeon).", "UppASD, classical Heisenberg Monte Carlo temperature scan with the model's ground state (4 spins and 32 couplings per cell, supercells of some thousands of spins): 30 s on 16 vCPUs (AMD EPYC).", "Together these used 3.0 vCPU-hours."]}}